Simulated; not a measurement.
{"material": "amorphous Si₈₄Ca₁₆ oxynitride with 67% N", "family": "silicate glasses and oxynitrides", "design": {"base": "Si", "second": "Ca", "second_percent": 16, "third": null, "third_percent": 0, "fourth": null, "fourth_percent": 0, "nitrogen": 67}, "nominal_atomic_percent": {"Ca": 6.73, "N": 38.83, "O": 19.12, "Si": 35.32}, "method": "One cell of this glass, which learned potentials quenched from the melt and DFT then relaxed. One cell's values scatter about the glass's. Springs kept the hot anions from pairing. So fast a quench leaves more disorder than a real glass has, and the composition may really crystallise or unmix. VASP then calculated the cells in r²SCAN+rVV10 at one k-point, without spin. A cell counts as relaxed if no force is over 0.15 eV/Å. A learned potential proposes how the ions follow a strain or a field, and directions in which it slides are pinned. That can leave one cell's modulus a fifth too high. The moduli are Voigt's averages, an upper bound. Neighbours are counted within 1.32 times the cation's usual distance to its three nearest anions, and their means are over the cations. The mean bond length averages each kind of bond's median. The formation energy is from the elements' crystals and molecules, whose runs had their own cutoff and k-meshes, with no correction. The electrons' responses are plain r²SCAN's. The spectrum is of independent electrons on a finer mesh, with the empty bands raised by HSE06's shift. Tauc's line is fitted where α is 30,000 to 200,000 per cm, and no gap is given where it ends well below the cells' lowest transitions. The index is at 633 nm, from ε∞ in a finite field, with that spectrum's dispersion.", "check_against_measurements": {"summary": "Against measurements on dense films and bulk glasses of oxides and oxynitrides, this method's mean error, and its root-mean-square error in a change, were: density 1% low and 5% (45 cases); Young's modulus 18% low and 21% (29 cases); index 1% high and 3% (34 cases); dielectric constant κ 3% low and 37% (76 cases); Tauc gap 13% low and 23% (31 cases, and 1 with no value). Over amorphous materials of all sorts, they were 1% high and 2% for 50 bond lengths, and 1% high and 13% for 53 coordination numbers. No formation energy or thermal conductivity was compared.", "properties": {"density": {"bar": "met", "least_change_taken_as_resolved": "12%"}, "Young's modulus": {"bar": "missed, with an error in a change of 21% (23% among films), against a bar of 11% and 64% for predicting no change", "least_change_taken_as_resolved": "26%"}, "refractive index": {"bar": "missed, with an error in a change of 4.1% among films, against a bar of 3.5% and 19% for predicting no change", "least_change_taken_as_resolved": "7%"}, "dielectric constant κ": {"bar": "missed, with an error in a change of 37% (45% among films), against a bar of 15% and 90% for predicting no change", "least_change_taken_as_resolved": "45%"}, "Tauc gap": {"bar": "missed, with an error in a change of 23%, against a bar of 9% and 39% for predicting no change", "least_change_taken_as_resolved": "26%"}, "mean bond length": {"bar": "missed, with an error in a change of 2.7% among films, against a bar of 2% and 22% for predicting no change", "least_change_taken_as_resolved": "4%"}, "mean coordination number": {"bar": "missed, with an error in a change of 13% (15% among films), against a bar of 10% and 69% for predicting no change", "least_change_taken_as_resolved": "17%"}}}, "atoms_in_the_cell": {"Ca": 6, "N": 38, "O": 19, "Si": 35}, "density_g_per_cm3": 2.827, "youngs_modulus_gpa": 144.966, "mean_coordination": 4.195, "mean_bond_length_angstrom": 1.85, "formation_energy_ev_per_atom": -1.71, "static_dielectric_constant": 8.106, "refractive_index": 1.864, "tauc_gap_ev": 4.558, "bulk_modulus_gpa": 107.569, "shear_modulus_gpa": 56.832, "electronic_dielectric_constant": 3.387, "hse06_gap_between_levels_at_gamma_ev": 4.116, "failures": [], "structure_from_the_learned_potential": {"cubic_cell_side_angstrom": 10.661, "positions_angstrom": {"Ca": [[8.275, 7.545, 8.403], [3.281, 3.421, 7.113], [2.908, 4.384, 0.369], [4.073, 7.994, 5.097], [9.707, 2.888, 7.315], [8.055, 4.853, 3.409]], "N": [[6.807, 7.972, 1.32], [5.41, 6.187, 4.26], [9.502, 6.602, 2.086], [8.039, 6.031, 10.398], [9.476, 1.504, 1.012], [9.176, 9.559, 5.554], [6.508, 3.563, 10.273], [4.718, 1.55, 9.415], [1.385, 2.601, 0.94], [4.577, 3.836, 2.265], [5.822, 10.658, 2.535], [0.629, 3.623, 5.7], [3.597, 6.363, 1.928], [1.108, 5.951, 0.562], [6.399, 10.357, 10.567], [1.283, 7.861, 2.853], [5.805, 2.973, 7.338], [1.301, 10.488, 1.962], [4.799, 0.469, 6.747], [6.928, 9.405, 8.049], [6.279, 5.426, 1.637], [3.448, 5.194, 8.644], [2.4, 1.466, 7.893], [7.328, 4.535, 5.494], [3.378, 9.522, 3.524], [2.051, 8.241, 0.218], [5.955, 5.806, 7.246], [9.631, 3.219, 3.343], [8.562, 9.624, 1.757], [9.619, 4.139, 0.033], [3.72, 10.4, 0.841], [7.081, 2.686, 2.212], [8.169, 4.239, 8.206], [7.144, 0.719, 6.044], [9.966, 1.269, 5.499], [9.086, 10.033, 9.686], [8.095, 0.934, 3.563], [5.364, 2.118, 4.431]], "O": [[3.839, 7.373, 7.51], [7.795, 7.127, 6.041], [1.054, 5.412, 3.664], [3.38, 1.539, 2.727], [2.276, 5.739, 6.119], [7.903, 7.954, 3.68], [3.095, 3.774, 4.563], [10.086, 7.239, 9.997], [3.935, 9.922, 8.988], [5.908, 8.914, 5.543], [7.452, 1.418, 8.84], [0.053, 2.026, 9.207], [1.32, 10.578, 9.935], [1.096, 9.793, 4.853], [1.181, 1.824, 3.7], [10.068, 7.113, 4.747], [5.49, 6.736, 9.819], [1.316, 6.979, 8.377], [0.373, 10.46, 7.475]], "Si": [[6.086, 3.736, 1.316], [6.491, 6.04, 5.57], [6.785, 9.698, 1.401], [9.281, 10.549, 0.55], [4.818, 6.272, 8.395], [6.568, 6.57, 0.401], [8.488, 0.447, 5.107], [4.12, 10.549, 2.498], [1.719, 9.454, 3.357], [8.743, 2.124, 2.479], [9.835, 5.913, 0.438], [6.136, 2.382, 9.017], [5.784, 1.717, 6.095], [4.773, 0.012, 10.21], [0.007, 10.385, 5.896], [2.176, 7.075, 1.541], [2.588, 6.296, 7.656], [1.063, 0.797, 8.608], [4.072, 2.88, 3.572], [6.496, 1.402, 3.271], [1.674, 4.669, 4.973], [6.201, 9.979, 6.666], [7.532, 10.449, 9.194], [8.059, 4.4, 9.853], [1.65, 1.531, 2.192], [10.64, 2.569, 4.521], [1.055, 7.193, 9.983], [2.113, 9.904, 0.495], [3.842, 0.663, 8.114], [0.136, 6.739, 3.347], [4.889, 5.672, 2.718], [6.91, 4.328, 7.102], [8.719, 8.012, 5.061], [10.544, 2.635, 0.152], [8.346, 7.947, 2.134]]}}, "structure_relaxed_by_dft": {"cubic_cell_side_angstrom": 10.655, "positions_angstrom": {"Ca": [[8.297, 7.583, 8.406], [3.252, 3.41, 7.078], [2.908, 4.384, 0.387], [4.019, 7.936, 5.05], [9.719, 2.91, 7.307], [8.054, 4.856, 3.413]], "N": [[6.786, 7.964, 1.335], [5.419, 6.174, 4.251], [9.495, 6.614, 2.084], [8.033, 6.032, 10.388], [9.47, 1.511, 1.0], [9.185, 9.552, 5.563], [6.505, 3.557, 10.259], [4.714, 1.546, 9.404], [1.384, 2.616, 0.955], [4.581, 3.83, 2.254], [5.824, 10.647, 2.544], [0.66, 3.617, 5.708], [3.598, 6.347, 1.93], [1.103, 5.962, 0.566], [6.398, 10.362, 10.56], [1.296, 7.852, 2.869], [5.809, 2.959, 7.322], [1.302, 10.483, 1.971], [4.776, 0.456, 6.742], [6.914, 9.389, 8.043], [6.293, 5.415, 1.636], [3.434, 5.187, 8.622], [2.384, 1.473, 7.884], [7.35, 4.557, 5.498], [3.377, 9.533, 3.542], [2.054, 8.246, 0.221], [5.95, 5.795, 7.242], [9.631, 3.222, 3.356], [8.565, 9.617, 1.733], [9.621, 4.153, 0.03], [3.723, 10.401, 0.85], [7.087, 2.684, 2.216], [8.168, 4.226, 8.197], [7.098, 0.66, 5.993], [9.962, 1.271, 5.503], [9.082, 10.024, 9.668], [8.108, 0.917, 3.551], [5.359, 2.118, 4.42]], "O": [[3.837, 7.379, 7.508], [7.81, 7.127, 6.061], [1.044, 5.398, 3.644], [3.385, 1.541, 2.719], [2.274, 5.768, 6.09], [7.907, 7.98, 3.696], [3.096, 3.787, 4.542], [10.078, 7.238, 9.982], [3.913, 9.917, 8.994], [5.836, 8.811, 5.597], [7.453, 1.412, 8.821], [0.054, 2.05, 9.206], [1.305, 10.6, 9.955], [1.1, 9.784, 4.862], [1.204, 1.831, 3.716], [10.07, 7.101, 4.749], [5.465, 6.712, 9.827], [1.306, 6.98, 8.362], [0.387, 10.441, 7.486]], "Si": [[6.094, 3.728, 1.307], [6.493, 6.06, 5.577], [6.777, 9.692, 1.394], [9.291, 10.547, 0.537], [4.813, 6.264, 8.388], [6.562, 6.569, 0.404], [8.482, 0.438, 5.105], [4.124, 10.545, 2.506], [1.723, 9.451, 3.363], [8.75, 2.119, 2.482], [9.818, 5.915, 0.435], [6.134, 2.378, 9.003], [5.765, 1.696, 6.084], [4.769, 0.017, 10.211], [0.012, 10.387, 5.905], [2.181, 7.075, 1.543], [2.585, 6.303, 7.645], [1.057, 0.807, 8.615], [4.077, 2.882, 3.56], [6.503, 1.393, 3.277], [1.677, 4.676, 4.956], [6.159, 9.934, 6.664], [7.525, 10.437, 9.179], [8.057, 4.401, 9.841], [1.651, 1.533, 2.197], [10.646, 2.572, 4.527], [1.056, 7.199, 9.98], [2.114, 9.908, 0.501], [3.824, 0.661, 8.109], [0.134, 6.735, 3.338], [4.901, 5.663, 2.711], [6.908, 4.322, 7.095], [8.728, 8.008, 5.073], [10.535, 2.65, 0.163], [8.334, 7.954, 2.14]]}}, "run_times": ["melt and quench on the learned potential PET-MAD-S 1.6 (with VASP's single points, to correct its pressure), 6 runs (98 to 102 atoms): 2,700 to 7,449 s each on 4 vCPUs (AMD EPYC, Intel Xeon).", "r²SCAN+rVV10 relaxation in VASP, 6 runs (98 to 102 atoms): 223 to 643 s each on 16 vCPUs (AMD EPYC, Intel Xeon).", "r²SCAN response to a field in VASP, 4 runs (98 to 102 atoms): 677 to 1,265 s each on 16 vCPUs (AMD EPYC, Intel Xeon).", "r²SCAN+rVV10 force constants in VASP, 4 runs (98 to 102 atoms): 488 to 592 s each on 16 vCPUs (AMD EPYC, Intel Xeon).", "r²SCAN+rVV10 elastic constants in VASP, 6 runs (98 to 102 atoms): 492 to 948 s each on 16 vCPUs (AMD EPYC, Intel Xeon).", "HSE06 levels in VASP, 4 runs (98 to 102 atoms): 103 to 168 s each on 16 vCPUs (AMD EPYC, Intel Xeon).", "r²SCAN optical spectrum in VASP, 4 runs (98 to 102 atoms): 496 to 643 s each on 16 vCPUs (AMD EPYC, Intel Xeon)."]}